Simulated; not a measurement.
{"material": "amorphous Hf₇₃Ta₂₀Al₇ oxide", "family": "amorphous high-κ oxides", "design": {"base": "Hf", "second": "Al", "second_percent": 7, "third": "Ta", "third_percent": 20, "fourth": null, "fourth_percent": 0, "nitrogen": 0}, "nominal_atomic_percent": {"Al": 2.28, "Hf": 23.82, "O": 67.37, "Ta": 6.53}, "method": "One cell of this glass, which learned potentials quenched from the melt and DFT then relaxed. One cell's values scatter about the glass's. Springs kept the hot anions from pairing. So fast a quench leaves more disorder than a real glass has, and the composition may really crystallise or unmix. VASP then calculated the cells in r²SCAN+rVV10 at one k-point, without spin. A cell counts as relaxed if no force is over 0.15 eV/Å. A learned potential proposes how the ions follow a strain or a field, and directions in which it slides are pinned. That can leave one cell's modulus a fifth too high. The moduli are Voigt's averages, an upper bound. Neighbours are counted within 1.32 times the cation's usual distance to its three nearest anions, and their means are over the cations. The mean bond length averages each kind of bond's median. The formation energy is from the elements' crystals and molecules, whose runs had their own cutoff and k-meshes, with no correction. The electrons' responses are plain r²SCAN's. The spectrum is of independent electrons on a finer mesh, with the empty bands raised by HSE06's shift. Tauc's line is fitted where α is 30,000 to 200,000 per cm, and no gap is given where it ends well below the cells' lowest transitions. The index is at 633 nm, from ε∞ in a finite field, with that spectrum's dispersion.", "check_against_measurements": {"summary": "Against measurements on dense films and bulk glasses of oxides and oxynitrides, this method's mean error, and its root-mean-square error in a change, were: density 1% low and 5% (45 cases); Young's modulus 18% low and 21% (29 cases); index 1% high and 3% (34 cases); dielectric constant κ 3% low and 37% (76 cases); Tauc gap 13% low and 23% (31 cases, and 1 with no value). Over amorphous materials of all sorts, they were 1% high and 2% for 50 bond lengths, and 1% high and 13% for 53 coordination numbers. No formation energy or thermal conductivity was compared.", "properties": {"density": {"bar": "met", "least_change_taken_as_resolved": "12%"}, "Young's modulus": {"bar": "missed, with an error in a change of 21% (23% among films), against a bar of 11% and 64% for predicting no change", "least_change_taken_as_resolved": "26%"}, "refractive index": {"bar": "missed, with an error in a change of 4.1% among films, against a bar of 3.5% and 19% for predicting no change", "least_change_taken_as_resolved": "7%"}, "dielectric constant κ": {"bar": "missed, with an error in a change of 37% (45% among films), against a bar of 15% and 90% for predicting no change", "least_change_taken_as_resolved": "57%"}, "Tauc gap": {"bar": "missed, with an error in a change of 23%, against a bar of 9% and 39% for predicting no change", "least_change_taken_as_resolved": "26%"}, "mean bond length": {"bar": "missed, with an error in a change of 2.7% among films, against a bar of 2% and 22% for predicting no change", "least_change_taken_as_resolved": "4%"}, "mean coordination number": {"bar": "missed, with an error in a change of 13% (15% among films), against a bar of 10% and 69% for predicting no change", "least_change_taken_as_resolved": "17%"}}}, "atoms_in_the_cell": {"Al": 1, "Hf": 24, "O": 67, "Ta": 7}, "density_g_per_cm3": 9.071, "youngs_modulus_gpa": 136.355, "mean_coordination": 6.312, "mean_bond_length_angstrom": 2.083, "formation_energy_ev_per_atom": -3.556, "bulk_modulus_gpa": 111.208, "shear_modulus_gpa": 52.62, "failures": [], "structure_from_the_learned_potential": {"cubic_cell_side_angstrom": 10.716, "positions_angstrom": {"Al": [[2.647, 9.054, 2.499]], "Hf": [[5.556, 7.662, 3.131], [2.318, 0.55, 8.301], [6.4, 2.123, 1.536], [6.601, 1.315, 5.562], [3.315, 5.514, 3.568], [9.219, 9.311, 4.923], [8.601, 5.938, 6.139], [9.099, 1.226, 3.094], [7.943, 0.427, 9.965], [4.104, 10.067, 5.449], [8.523, 8.505, 1.255], [5.597, 2.804, 8.828], [5.013, 10.009, 0.279], [3.613, 2.862, 6.032], [3.842, 8.286, 8.526], [2.3, 3.429, 10.163], [1.459, 8.179, 5.962], [3.67, 1.841, 2.784], [0.988, 0.046, 0.48], [10.046, 8.798, 8.908], [6.811, 8.998, 7.201], [7.571, 5.893, 9.533], [0.671, 1.799, 5.405], [5.41, 5.888, 6.831]], "O": [[7.152, 1.642, 3.531], [2.49, 1.094, 6.259], [1.407, 8.89, 1.087], [1.452, 4.493, 8.676], [2.374, 5.362, 0.413], [2.792, 9.484, 7.08], [10.507, 8.978, 6.804], [5.506, 10.623, 6.816], [5.044, 7.953, 6.797], [10.402, 6.91, 1.686], [7.044, 9.693, 0.562], [9.031, 4.37, 7.535], [0.051, 1.198, 1.832], [6.867, 5.201, 5.7], [5.081, 0.654, 1.838], [4.711, 6.473, 4.589], [6.223, 6.272, 0.188], [9.527, 5.7, 4.318], [4.553, 1.214, 4.677], [4.333, 4.006, 10.206], [7.15, 3.436, 10.71], [2.392, 7.059, 7.42], [1.669, 1.52, 9.991], [8.039, 7.871, 5.69], [8.365, 2.258, 5.904], [5.926, 1.15, 10.268], [7.389, 7.506, 2.514], [1.535, 3.626, 6.034], [8.303, 1.342, 1.102], [5.007, 3.241, 2.168], [6.323, 4.593, 8.379], [1.826, 6.301, 4.952], [7.393, 6.901, 7.788], [1.256, 4.781, 3.0], [2.571, 9.174, 4.376], [2.159, 7.169, 2.569], [10.273, 2.742, 4.035], [2.584, 0.092, 1.911], [0.868, 10.051, 9.117], [8.64, 7.62, 10.131], [0.093, 8.132, 4.314], [9.412, 1.963, 9.591], [3.479, 10.197, 9.599], [0.535, 7.306, 9.66], [7.747, 10.373, 5.831], [2.465, 2.844, 1.482], [10.229, 0.327, 4.715], [9.207, 5.012, 10.197], [3.537, 2.319, 8.418], [3.254, 7.566, 10.471], [5.657, 9.011, 9.129], [3.682, 4.807, 6.744], [3.679, 3.673, 4.224], [4.486, 6.088, 2.004], [8.285, 9.789, 8.459], [5.475, 9.218, 4.352], [9.697, 9.948, 0.034], [9.29, 3.436, 2.112], [0.402, 3.536, 0.451], [1.838, 1.959, 3.728], [5.516, 2.67, 6.7], [4.592, 6.376, 8.821], [10.708, 6.254, 6.749], [0.018, 1.716, 7.348], [7.358, 1.713, 8.285], [4.379, 8.787, 1.861], [8.875, 9.828, 2.935]], "Ta": [[4.395, 5.882, 0.001], [0.69, 3.033, 2.388], [1.404, 7.026, 0.527], [9.122, 3.34, 0.246], [0.269, 6.417, 3.473], [1.598, 5.288, 7.025], [9.034, 2.537, 7.613]]}}, "structure_relaxed_by_dft": {"cubic_cell_side_angstrom": 10.677, "positions_angstrom": {"Al": [[2.637, 9.008, 2.488]], "Hf": [[5.555, 7.635, 3.146], [2.25, 0.564, 8.251], [6.385, 2.163, 1.534], [6.583, 1.322, 5.536], [3.308, 5.491, 3.545], [9.167, 9.268, 4.88], [8.558, 5.907, 6.122], [9.067, 1.226, 3.076], [7.892, 0.414, 9.931], [4.09, 10.023, 5.458], [8.474, 8.476, 1.237], [5.586, 2.802, 8.794], [4.963, 9.999, 0.294], [3.606, 2.843, 6.025], [3.807, 8.279, 8.511], [2.318, 3.413, 10.121], [1.438, 8.147, 5.947], [3.674, 1.846, 2.782], [0.984, 0.035, 0.462], [9.988, 8.75, 8.868], [6.783, 8.973, 7.168], [7.538, 5.847, 9.494], [0.676, 1.769, 5.376], [5.378, 5.892, 6.794]], "O": [[7.132, 1.668, 3.518], [2.493, 1.069, 6.21], [1.362, 8.845, 1.112], [1.437, 4.48, 8.658], [2.384, 5.337, 0.424], [2.755, 9.457, 7.062], [10.447, 8.953, 6.776], [5.486, 10.614, 6.806], [4.998, 7.966, 6.762], [10.355, 6.857, 1.68], [6.995, 9.654, 0.553], [9.011, 4.344, 7.525], [0.05, 1.179, 1.812], [6.835, 5.163, 5.679], [5.097, 0.677, 1.852], [4.691, 6.443, 4.602], [6.224, 6.254, 0.205], [9.47, 5.653, 4.302], [4.547, 1.211, 4.664], [4.338, 4.001, 10.158], [7.136, 3.44, 10.623], [2.389, 7.039, 7.403], [1.635, 1.529, 9.946], [7.989, 7.835, 5.652], [8.384, 2.228, 5.873], [5.887, 1.166, 10.234], [7.387, 7.471, 2.528], [1.515, 3.597, 6.02], [8.264, 1.344, 1.088], [4.988, 3.277, 2.169], [6.297, 4.585, 8.326], [1.819, 6.269, 4.936], [7.351, 6.878, 7.748], [1.26, 4.751, 3.001], [2.565, 9.139, 4.358], [2.159, 7.13, 2.563], [10.248, 2.732, 4.022], [2.611, 0.08, 1.859], [0.86, 9.989, 9.091], [8.598, 7.586, 10.073], [0.093, 8.105, 4.291], [9.396, 1.935, 9.558], [3.431, 10.179, 9.574], [0.528, 7.267, 9.614], [7.722, 10.34, 5.808], [2.479, 2.827, 1.462], [10.19, 0.312, 4.684], [9.199, 5.006, 10.163], [3.512, 2.313, 8.375], [3.241, 7.554, 10.451], [5.621, 9.009, 9.096], [3.651, 4.794, 6.733], [3.645, 3.644, 4.214], [4.485, 6.089, 2.009], [8.246, 9.76, 8.42], [5.49, 9.198, 4.357], [9.646, 9.904, 0.03], [9.254, 3.398, 2.111], [0.416, 3.529, 0.45], [1.83, 1.913, 3.695], [5.513, 2.674, 6.673], [4.596, 6.378, 8.79], [10.666, 6.258, 6.72], [0.068, 1.659, 7.341], [7.346, 1.71, 8.251], [4.38, 8.757, 1.876], [8.838, 9.793, 2.899]], "Ta": [[4.388, 5.883, 0.007], [0.701, 3.008, 2.377], [1.378, 6.989, 0.531], [9.118, 3.323, 0.235], [0.259, 6.376, 3.477], [1.596, 5.268, 7.001], [9.032, 2.502, 7.591]]}}, "run_times": ["melt and quench on the learned potential PET-MAD-S 1.6 (with VASP's single points, to correct its pressure), 6 runs (98 to 101 atoms): 4,696 to 9,468 s each on 4 vCPUs (AMD EPYC, Intel Xeon).", "r²SCAN+rVV10 relaxation in VASP, 6 runs (98 to 101 atoms): 376 to 922 s each on 16 vCPUs (AMD EPYC, Intel Xeon).", "r²SCAN response to a field in VASP, 4 runs (98 to 101 atoms): 1,075 to 1,925 s each on 16 vCPUs (AMD EPYC, Intel Xeon).", "r²SCAN+rVV10 force constants in VASP, 4 runs (98 to 101 atoms): 572 to 755 s each on 16 vCPUs (AMD EPYC, Intel Xeon).", "r²SCAN+rVV10 elastic constants in VASP, 6 runs (98 to 101 atoms): 635 to 1,213 s each on 16 vCPUs (AMD EPYC, Intel Xeon).", "HSE06 levels in VASP, 4 runs (98 to 101 atoms): 232 to 315 s each on 16 vCPUs (AMD EPYC, Intel Xeon).", "r²SCAN optical spectrum in VASP, 4 runs (98 to 101 atoms): 470 to 813 s each on 16 vCPUs (AMD EPYC, Intel Xeon)."]}